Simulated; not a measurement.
{"formula": "Hf3NiAl3Si2", "space_group": "P-62m", "property": "electric field gradients and quadrupole couplings", "method": {"name": "r²SCAN", "program": "our DFT code", "known_error": "In our tests on 74 crystals, 83 quadrupole couplings of various elements lay typically 10% from the measured ones, and within 25% four times in five, though small ones can be far off."}, "notes": ["The gradients are for atoms at rest. Vzz is the tensor's principal value of largest size. A coupling is the size of eQVzz/h, for the isotope's tabulated quadrupole moment Q (Stone, IAEA, INDC(NDS)-0833, 2021).", "Spin–orbit coupling is left out, which can move the gradients at and beside Hf. In our tests it moved some heavy elements' by next to nothing, and Bi's in Bi₂Se₃ by over half.", "The gradient at Ni is less sure than the known error says. In our repeats of gradients over 0.3 × 10²¹ V/m² that passed our other checks, our DFT code's and VASP's sizes differed by over a quarter at 17 of 48 sites of Ni and 12 of 44 of Ir, against 4% of all others."], "caution": "Some of these results are doubtful; see the notes after them.", "values": {"sites": {"Hf": {"Vzz_1e21_V_per_m2": 3.32, "asymmetry": 0.43, "isotope": "177Hf", "quadrupole_coupling_size_MHz": 271, "highest_NQR_line_MHz": 56.9}, "Ni": {"Vzz_1e21_V_per_m2": -3.36, "asymmetry": 0.0, "isotope": "61Ni", "quadrupole_coupling_size_MHz": 13.2, "highest_NQR_line_MHz": 6.58}, "Al": {"Vzz_1e21_V_per_m2": -1.31, "asymmetry": 0.51, "Vzz_axis": "along c", "isotope": "27Al", "quadrupole_coupling_size_MHz": 4.66, "highest_NQR_line_MHz": 1.34}, "Si": {"Vzz_1e21_V_per_m2": -1.88, "asymmetry": 0.0}}}, "structure": {"cell": {"a": 6.628, "c": 3.773}, "sites": [["Hf", "3f", 0.3974, 0, 0], ["Ni", "1a", 0, 0, 0], ["Al", "3g", 0.76, 0, 0.5], ["Si", "2d", "1/3", "2/3", 0.5]], "relaxed_in": "r²SCAN", "starting_structure": "a calculated one from the Alexandria database"}, "ground_state": {"method": "r²SCAN", "program": "our DFT code", "energy_above_hull_meV_per_atom": 50, "magnetic_order": "none"}, "notes_on_the_results": {"notes": ["By Löwdin's projections, Al's p orbital along the axis of Vzz holds 0.90 electrons, and the two across it 0.74 each on average. These counts move charge from anions to cations, so they compare only between sites with like neighbours, and to about 0.03 electron. In our tests an imbalance of under 0.2 electron followed the gradient poorly.", "At Hf, Ni and Si, a coarser mesh of k-points may change the gradient by up to a quarter, or by 0.04 × 10²¹ V/m² where it is small."]}, "run_times": {"this_property": ["Our DFT code, r²SCAN single point with electric field gradients (9 atoms, 3,234 k-points): 20 s on 16 vCPUs (AMD EPYC).", "Our DFT code, r²SCAN single point with electric field gradients (9 atoms, 1,700 k-points): 40 s on 4 vCPUs (AMD EPYC).", "Our DFT code, r²SCAN single point (9 atoms, 832 k-points): 32 s on 4 vCPUs (AMD EPYC).", "Together these used 10 vCPU-minutes."]}}